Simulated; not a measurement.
{"formula": "Mn2FeRh3", "space_group": "P4/mmm", "property": "plasma frequency and Fermi velocity", "method": {"name": "r²SCAN", "program": "The DFT code and BoltzTraP2 26.3.1", "known_error": "In our tests on 28 metals, its plasma frequencies missed the measured ones by 13% in the median and were mostly too high, most of all in the magnets Fe and FeSn, at 1.7 and 2.6 times the measured."}, "notes": ["BoltzTraP2 interpolated the bands from 544 irreducible k-points. The sums over the Fermi surface are at 300 K, without spin–orbit coupling. The plasma frequency is Drude's, unscreened. All electrons are taken to have one mean free path λ, which isn't calculated. Correlations that make electrons heavier are left out.", "These are the figures of the magnetic order that is given, and can change much with that order.", "The remaining notes are on the crystal's structure and ground state.", "r²SCAN puts the magnetic metals Cr, Fe and Co too low in energy beside many of their compounds, so one that has been made can seem unstable, most of all where that element is among its competing phases.", "r²SCAN can give a metal moments that are too large, or that the real one lacks, and can choose the wrong order.", "r²SCAN's large moments on Mn made several metals' volumes over 5% too large in our tests."], "caution": "The crystal's structure or ground state is in some doubt; see the notes after the results.", "structure": {"cell": {"a": 3.019, "c": 9.082}, "sites": [["Mn", "2g", 0, 0, 0.3341], ["Fe", "1a", 0, 0, 0], ["Rh", "1d", 0.5, 0.5, 0.5], ["Rh", "2h", 0.5, 0.5, 0.1601]], "relaxed_in": "r²SCAN", "starting_structure": "a guess, made by putting other elements into another crystal's structure, and relaxing or resizing it with learned potentials"}, "values": {"plasma_frequency_eV": 4.38, "rms_fermi_velocity_1e5_m_per_s": 3.91, "resistivity_times_mean_free_path_1e-16_ohm_m2": 12.9, "lowest_plasma_frequency_eV": 4.16, "highest_plasma_frequency_eV": 4.49, "resistivity_times_mean_free_path_along_best_axis_1e-16_ohm_m2": 12.2, "resistivity_times_mean_free_path_along_worst_axis_1e-16_ohm_m2": 14.7, "spin_polarisation_of_current_percent": 48}, "ground_state": {"method": "r²SCAN", "program": "dft", "energy_above_hull_meV_per_atom": 6, "magnetic_order": "ferromagnetic"}, "notes_on_the_results": {"notes": ["The plasma frequency is 4.49 eV in the ab plane and 4.16 along c, with a root mean square of 4.38.", "The resistivity times λ is 12.2 × 10⁻¹⁶ Ω m² in the ab plane and 14.7 along c, with a harmonic mean of 12.9.", "The mean plasma frequency is 3.77 eV for the majority spin and 2.24 eV for the minority spin, which add in squares. In these sums the two spins have 0.58 and 0.09 states per eV and atom, with root-mean-square velocities of 3.61 and 5.53 × 10⁵ m/s. With one relaxation time, the current's spin polarisation is 48%, in favour of the majority spin.", "The remaining notes are on the crystal's structure and ground state.", "The ground state leaves out spin–orbit coupling, which is strong on Rh, and can change or remove the moments, and with them the order and any gap."]}, "run_times": {"this_property": ["r²SCAN single point with band energies (6 atoms, 1,024 k-points, bands at 98 k-points, spin-polarised): 27 s on 4 vCPUs (AMD EPYC).", "r²SCAN single point with band energies, 4 runs (6 atoms, 1,024 k-points, spin-polarised): from 11 s (bands at 216 k-points) to 17 s (bands at 544 k-points) on 16 vCPUs (AMD EPYC), summing to 61 s.", "BoltzTraP2, band interpolation and Boltzmann transport, 3 runs (6 atoms, 11 bands): from 14 s (544 irreducible k-points) to 18 s (216 irreducible k-points) on 4 vCPUs (Intel Xeon), summing to 48 s.", "Together these used 21 vCPU-minutes."]}}